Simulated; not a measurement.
{"formula": "Ag2TeO3", "space_group": "P2_1/c", "property": "point defect", "of": {"defect": "Ag on Te's site"}, "method": {"name": "HSE06 supercell at one k-point, with the atoms held where r²SCAN left them after a search in PBEsol, and corrected for its size", "program": "VASP 6.6.1, with our DFT code for the band gap and the permittivities, and pydefect 0.10.1 for the correction"}, "notes": ["Charges from +3 to −4 were calculated, in a supercell of 96 atoms whose images lie 11.8 Å apart. There, at one mean-value k-point, away from Γ, VASP relaxed 27 defect structures with PBEsol, and then, with r²SCAN, the best at each charge that the defect held. A relaxation stops, often at its first step in the second functional, once it is predicted to gain under 4 meV more in the first or 8 meV in the second, and that gain is counted. One that runs out of steps may have up to 50 meV left. The size correction (after Kumagai and Oba) uses a static permittivity of 10.0 to 13.6 by axis.", "Each charge's spin was chosen at a k-point that splits degenerate levels, and in PBEsol unless another came close there, so a higher one may be the true one. Only the nearest neighbours are listed, so longer bonds may be left out.", "The remaining notes are on the crystal's structure and ground state.", "r²SCAN puts Cu's and Ag's filled d levels too high, so such a compound's gap is typically 0.8 to 1.5 eV too narrow, and can close."], "caution": "Some of these results are doubtful; see the notes after them.", "values": {"host_band_gap_eV": 3.12, "stable_charges": null, "transition_levels": [{"charges": "+2/0", "above_valence_band_eV": null, "below_conduction_band_eV": null}, {"charges": "0/-2", "above_valence_band_eV": null, "below_conduction_band_eV": null}, {"charges": "-2/-3", "above_valence_band_eV": 1.66, "below_conduction_band_eV": 1.46}]}, "structure": {"cell": {"a": 4.912, "b": 10.467, "c": 7.149, "beta": 93.43}, "sites": [["Ag", "4e", 0.2635, 0.0737, 0.3861], ["Ag", "4e", 0.2625, 0.7521, 0.8867], ["Te", "4e", 0.2427, 0.0978, 0.8642], ["O", "4e", 0.1409, 0.611, 0.6277], ["O", "4e", 0.2424, 0.531, 0.1799], ["O", "4e", 0.2753, 0.2377, 0.6997]], "relaxed_in": "r²SCAN", "starting_structure": "a measured one from the Crystallography Open Database"}, "ground_state": {"method": "r²SCAN", "program": "our DFT code", "energy_above_hull_meV_per_atom": 32, "magnetic_order": "none"}, "notes_on_the_results": {"notes": ["VASP then ran HSE06 on nine of the defect's structures and on the perfect cell, with the atoms held. Those are the states that were stable in r²SCAN or might become so, with any other spin that lay lowest in PBEsol but that neither of the two could hold, and the hybrid hasn't tested any other charge. The valence-band top is the perfect cell's highest level, moved by r²SCAN's step from its k-point to the true top, and the gap of 3.1 eV is HSE06's by our DFT code. These values leave out spin–orbit coupling, which narrows the ground state's gap by 0.03 eV.", "The study in r²SCAN has these doubts. The closed shell at a charge of −1 came out unstable beside a stable open one, from whose structure it wasn't started. So a lower form or spin of it may have been missed, and its energy and levels aren't settled. That charge may be the lowest in mid-gap, so the energy there isn't settled. The hybrid ran only on its structures, so a level beside a charge of −1 isn't settled here either.", "At a charge of +1 it was run only without spin, between two states that have spin. So a lower state there may have been missed, and the level that skips it isn't settled.", "As the Fermi level rises through the gap, the defect's charge seems to go from +2 to 0, then −2, then −3. (+2/0) isn't settled, and came out 0.35 eV above the valence-band top and 2.76 eV below the conduction-band bottom. It takes more than one electron at once, but there the charge +1 lies 0.08 eV higher, so near that a negative U isn't shown. (0/−2) isn't settled, and came out 0.93 eV above the valence-band top and 2.18 eV below the conduction-band bottom. It takes more than one electron at once (negative U), and there the charge −1 lies 0.18 eV higher. (−2/−3) lies 1.66 eV above the valence-band top and 1.46 eV below the conduction-band bottom.", "Counting from the valence-band top, the study from r²SCAN's energies, in the same gap, has (+2/+1) at 0.63 eV; (+1/0) at 0.84 eV; (0/−2) at 1.30 eV; (−2/−3) at 1.81 eV. Not all of that study's levels are settled.", "At a charge of −3, it has 4 O at 2.35 to 2.73 Å, where Te had 3 O at 1.89 Å, and 2 O atoms have moved 0.8 to 1.1 Å away from the defect's site. At a charge of −2, with one unpaired electron and 74% of the atoms' spin on one O and one Ag, it has 4 O at 2.43 to 2.61 Å, where Te had 3 O at 1.89 Å, and one O atom has moved 1.0 Å away from the defect's site. At a charge of 0, with one unpaired electron and 68% of the atoms' spin on one Ag and two O, it has 4 O at 2.02 to 2.13 Å, where Te had 3 O at 1.89 Å, and lies 0.8 Å off the site, and 2 O atoms have moved 0.7 to 0.8 Å off their sites. At a charge of +2, with one unpaired electron and 43% of the atoms' spin on one O and one Ag, it has 4 O at 2.09 to 2.22 Å, where Te had 3 O at 1.89 Å, and lies 0.8 Å off the site, and 2 O atoms have moved 0.7 to 0.9 Å off their sites.", "At a charge of +2, HSE06 leaves a force of 0.7 eV/Å, net of any in the perfect cell, on an atom, so that state might gain up to some tenths of an eV by relaxing.", "At a charge of +3, +1, 0 and −1 at least one starting structure didn't settle, or rearranged the whole cell, and is left out. Where Ag has a partly filled d or f shell, its levels are less sure, since its structures and spins come from semilocal functionals, and a hybrid too can misplace such a shell.", "HSE06 often makes so wide a gap too narrow, by a few tenths of an eV or, in the widest, by over 2 eV, so levels may lie further from one edge or both than is given, and one just inside the true gap may be missed."], "on_the_method": {"known_error": "This sort of defect wasn't checked systematically, but donors' levels deeper than 0.1 eV were 0.3 eV from measured ones on average, and anion vacancies' 0.5 eV."}}, "run_times": {"this_property": ["Our DFT code, r²SCAN single point (24 atoms, 36 k-points): 12 s on 4 vCPUs (AMD EPYC 9R45).", "Our DFT code, HSE06 single point with band energies (24 atoms, 45 k-points, bands at 1 k-point): 5.6 min on 16 vCPUs (AMD EPYC).", "Our DFT code, r²SCAN single point with band energies (24 atoms, 72 k-points, bands at 4 k-points): 14 s on 16 vCPUs (AMD EPYC).", "Our DFT code, r²SCAN DFPT Γ-point phonons, permittivity and Born charges with their ground state (24 atoms, 48 k-points, further k-points of its own for the field's response): 2.0 min on 16 vCPUs (Intel Xeon).", "pydefect, finite-size charge corrections, 49 runs: 2 to 6 s each on 4 vCPUs, summing to 2.2 min.", "Its runs, timed or not, include those on the perfect crystal, and the semilocal search for the defect's structures."]}}